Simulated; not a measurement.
{"formula": "HfRhIrAl", "space_group": "I-4m2", "property": "optical response and colour of a metal", "method": {"name": "r²SCAN", "program": "dft", "known_error": "In our tests on 21 metals, its reflectance near 633 nm missed the measured one by 4 percentage points in the median, but by 19 to 28 in copper, TiN and AuAl₂, and in an earlier test by 38 in VN."}, "notes": ["The spectrum is that of independent particles, without local fields or spin–orbit coupling. The free electrons' damping isn't calculated, but taken as 0.1 eV. The transitions between bands are smeared by 0.1 eV, and their lifetimes, which would smooth peaks and dips, are left out.", "A reflectance is a flat surface's at normal incidence, and the colour is that of its mirror reflection in daylight. They and ε are means over polarisations. The film is free-standing and has that mean ε, and the sunlight is AM1.5G. The sphere is far smaller than the wavelength, and a value for a range is a mean over photon energy. The dip is the lowest clear local minimum from 390 to 750 nm, and its place is only rough.", "The lowest plasmon is taken as the first energy at which ε₁ rises through zero with an ε₂ under 2, or under 5 if that zero is sharp. The strongest peak of energy loss can lie far higher. Over 8 eV ε₁ often grazes zero, so the plasmon can be many eV wide, and another zero could have counted. Its energy hasn't been tested against measurement."], "caution": "Some of these results are doubtful; see the notes after them.", "values": {"unscreened_plasma_energy_of_free_electrons_eV": 4.97, "least_unscreened_plasma_energy_over_polarisations_eV": 1.28, "polarisation_of_plasmon_and_onset": "along c", "lowest_plasmon_eV": 18.43, "interband_onset_eV": null, "reflectance_percent": {"450 nm": 41, "550 nm": 46, "633 nm": 56, "650 nm": 58}, "permittivity_at_633_nm": {"ε1": 9.9, "ε2": 18}, "dip_in_reflectance": {"wavelength_nm": 410, "reflectance_percent": 39}, "interband_ε2": {"0.5 eV": 12, "0.75 eV": 13, "1 eV": 14, "1.25 eV": 13, "1.5 eV": 14, "2 eV": 18, "3 eV": 12, "5 eV": 13}, "colour_CIELAB": {"L*": 75, "a*": 4, "b*": 7, "C*": 8}, "sunlight_absorbed_by_an_opaque_piece_percent": 44, "daylight_through_a_10_nm_film_percent": 24, "width_of_hyperbolic_range_eV": 1.34, "absorption_of_a_small_sphere_in_water_um2_per_um3": {"400 to 700 nm": 16, "700 to 1350 nm": 2.8}, "mean_interband_ε2_from_800_to_2500_nm": 14}, "structure": {"cell": {"a": 4.245, "c": 6.854}, "sites": [["Hf", "2a", 0, 0, 0], ["Rh", "2c", 0, 0.5, 0.25], ["Ir", "2d", 0, 0.5, 0.75], ["Al", "2b", 0, 0, 0.5]], "relaxed_in": "r²SCAN", "starting_structure": "a calculated one from the Open Quantum Materials Database"}, "ground_state": {"method": "r²SCAN", "program": "dft", "energy_above_hull_meV_per_atom": 17, "magnetic_order": "none"}, "notes_on_the_results": {"notes": ["The free electrons' plasma energy is 4.97 eV (1.3 across c and 8.4 along c). The plasmon is given for light polarised along c, where the crystal conducts best. That polarisation's ε₁ first rises through zero at 2.27 eV, but with an ε₂ of 5.2 that is too damped to count as a plasmon. The lowest zero that is sharp, or has little loss, is the plasmon at 18.43 eV.", "Up to 8 eV, the mean ε₂ of the transitions between bands has local peaks of 18 at 2.2 eV and 14 at 3.5 eV. For light polarised along c, the ε₂ of the transitions between bands is already over 1 at 0.3 eV, the lowest energy that is looked at, so no onset is given. A clear window, in which it stays under 1 just above the plasmon, is looked for only where the plasmon lies under 5 eV.", "At 633 nm, by axis, ε is 17 + 25i across c and −5.2 + 4.3i along c. Depending on the polarisation, it reflects 52% across c and 63% along c, a contrast of 10 points by the unrounded values.", "Between 0.5 and 5 eV, a small sphere of it in water absorbs with its most prominent peak at 2.05 eV, where its cross-section for each volume is 20 μm² per μm³ and ε is −3.3 + 4.5i for the polarisation that absorbs most. By 5 eV that cross-section has risen further, to 34. The sphere's plasmon needs ε₁ near −3.5 and a small ε₂.", "From 0.3 eV, the lowest energy that is looked at, to 1.64 eV the crystal is hyperbolic: ε₁ is negative for one polarisation and positive for another, and in both larger in size than ε₂. The loss matters least at 0.57 eV, where ε is 28 + 18i across c and −196 + 39i along c. Its upper end is set by the positive ε₁, and just beyond it ε is 21 + 21i across c.", "Its free electrons move almost only along one direction. Such a metal often opens a gap by a Peierls distortion, which needs a larger cell or less symmetry than the relaxation allows."]}, "run_times": {"this_property": ["r²SCAN single point with independent-particle optics (4 atoms, 10×10×10 k-mesh, 68 bands, k·p interpolation between the k-points): 51 s on 4 vCPUs (AMD EPYC)."]}}